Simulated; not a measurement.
{"material": "YSb on 6H-SiC(000-1)", "family": "contacts to silicon carbide", "design": {"semiconductor": "6H-SiC", "face": "(000-1)", "contact": "YSb"}, "name": "YSb on 6H-SiC(000-1)", "semiconductor": "6H-SiC", "semiconductor_face": "(000-1)", "contact": "YSb", "contact_structure": "rock salt", "contact_space_group": "Fm-3m", "spin": "none, so any magnetic order is left out", "terminating_element": null, "segregated_element": null, "method": "Periodic cells of alternating semiconductor and contact, each with two interfaces and its own orientation of the contact, which takes the strain. The learned potential PET-MAD chose each cell's endings and arrangement. Our DFT code then relaxed all but the semiconductor's middle in r²SCAN (PAW, 480 eV). A barrier joins r²SCAN's Fermi level to the bulk's HSE06 band edges through the electrostatic potential in that middle, with spin–orbit coupling in the valence edge. It is the named face's, and the interface energy is the mean of that face's and the opposite one's. The interface energy is against the bulk semiconductor and the strained contact, whose strain energy is the learned potential's, at the chemical potentials given, which are in the middle of any range that is left free, and against the pure element for any added atoms. That with no reservoir has each cell at the potentials that favour it least, of those that the two crystals allow. A relaxation has settled once its forces are under 0.12 eV/Å and the next step promises under 0.03 eV, or once they are under 0.35 eV/Å and two steps have gained under 0.03 eV.", "check_against_measurements": {"summary": "This method failed its comparison with measurements on such contacts. Against 8 published barriers of cleanly laid or reacted contacts on bare 6H-SiC, it was 0.39 eV off (root mean square), and 0.18 eV too high on average. Seven more, on oxygen-covered 3C-SiC, were 0.71 eV too low. Over all 15, the difference between two contacts was 0.51 eV off, which is worse than the 0.41 eV of predicting none, and had the right sign in only 12 of 23 pairs that differ by 0.2 eV or more. Most compounds, and interface energies, are unchecked. The calculated gaps are 0.11 to 0.14 eV under the measured ones in Hara's thesis (Kyoto University). So these values are this method's, and aren't known to be a real contact's.", "properties": {}}, "notes": ["with one cell, the barrier is that of the arrangement found, and another search could give a different one", "on this polar face the barrier is rough, as the potential's slope in the semiconductor's middle is followed in a straight line to the face", "every interface is clean and at 0 K; the search lets the outer 3 to 4 Å of each crystal mix, which for a reactive metal can take up most or all of the contact, as that may be only 11 Å thick", "the search is short and can miss the lowest arrangement, and the barriers have no image lowering or band bending", "the k-mesh is shifted to leave out the zone's centre, so states at a band's very edge aren't sampled; a negative barrier means that the Fermi level lies in the band, and its size is rough", "VASP supplied the band edges' small steps from the k-mesh to the true extrema, and the spin–orbit shift", "the search could add or remove outer atoms, so the element that meets the contact needn't be the one that usually ends this face"], "electron_barrier_eV": 1.72, "hole_barrier_eV": 1.19, "hse06_band_gap_eV": 2.91, "interface_energy_J_per_m2": 1.72, "interface_energy_with_no_reservoir_J_per_m2": 2.53, "values_are": "means over the cells", "cells_without_a_result": 0, "barrier_standard_error_eV": 0.27, "barrier_standard_error_is": "from the 0.27 eV by which such a contact's cells usually scatter", "chemical_potentials_against_the_elements_eV": {"Si": -0.36, "C": -0.36, "Y": -1.42, "Sb": -1.42}, "cells": [{"contact_face": "(111)", "contact_strains_percent": [5.1, 5.1], "area_angstrom2": 73.8, "formula": "C81Sb16Si82Y21", "electron_barrier_eV": 1.72, "hole_barrier_eV": 1.19, "interface_energy_J_per_m2": 1.72, "rough_electron_barrier_at_the_opposite_face_eV": 1.02, "k_mesh": [4, 4, 1], "largest_force_eV_per_angstrom": 0.078, "relaxation_settled": true, "thickest_mixed_layer_angstrom": 0.0, "contact_atoms": 37, "contact_atoms_over_3.6_angstrom_from_the_semiconductors": 27, "structure_from_the_learned_potential": {"lattice_angstrom": [[9.23, 0.0, 0.0], [4.615, 7.993, 0.0], [5.913, 3.241, 38.995]], "species": ["Sb", "Sb", "Sb", "Sb", "Y", "Y", "Y", "Y", "Si", "Si", "Si", "Si", "Si", "Si", "Si", "Si", "Si", "Si", "C", "C", "C", "C", "C", "C", "C", "C", "C", "Si", "Si", "Si", "Si", "Si", "Si", "Si", "Si", "Si", "C", "C", "C", "C", "C", "C", "C", "C", "C", "Si", "Si", "Si", "Si", "Si", "Si", "Si", "Si", "Si", "C", "C", "C", "C", "C", "C", "C", "C", "C", "Si", "Si", "Si", "Si", "Si", "Si", "Si", "Si", "Si", "C", "C", "C", "C", "C", "C", "C", "C", "C", "Si", "Si", "Si", "Si", "Si", "Si", "Si", "Si", "Si", "C", "C", "C", "C", "C", "C", "C", "C", "C", "Si", "Si", "Si", "Si", "Si", "Si", "Si", "Si", "Si", "C", "C", "C", "C", "C", "C", "C", "C", "C", "Si", "Si", "Si", "Si", "Si", "Si", "Si", "Si", "Si", "C", "C", "C", "C", "C", "C", "C", "C", "C", "Si", "Si", "Si", "Si", "Si", "Si", "Si", "Si", "Si", "C", "C", "C", "C", "C", "C", "C", "C", "C", "Si", "Si", "Si", "Si", "Si", "Si", "Si", "Si", "Si", "C", "C", "C", "C", "C", "C", "C", "C", "C", "Y", "Y", "Y", "Y", "Y", "Sb", "Sb", "Sb", "Sb", "Y", "Y", "Y", "Y", "Sb", "Sb", "Sb", "Sb", "Y", "Y", "Y", "Y", "Sb", "Sb", "Sb", "Sb", "Y", "Y", "Y", "Y"], "cartesian_positions_angstrom": [[5.526, 1.236, -14.696], [7.853, 5.258, -14.693], [1.022, 1.192, -14.655], [3.281, 5.217, -14.336], [5.824, 3.747, -12.89], [7.984, 7.826, -12.92], [9.71, 3.613, -12.834], [7.881, 0.445, -12.837], [10.755, 6.23, -12.198], [7.689, 4.444, -10.478], [6.15, 1.779, -10.476], [9.265, 1.757, -10.471], [6.143, 7.122, -10.466], [3.058, 1.78, -10.466], [4.602, 4.45, -10.422], [12.263, 7.031, -10.275], [10.811, 4.516, -10.275], [9.235, 7.104, -10.273], [7.69, 0.867, -9.837], [9.249, 3.568, -9.837], [6.166, 3.547, -9.806], [7.674, 6.206, -9.773], [4.617, 0.912, -9.774], [1.542, 0.888, -9.767], [4.616, 6.214, -9.761], [3.082, 3.557, -9.762], [10.743, 6.233, -9.587], [6.156, 3.554, -7.905], [7.693, 0.883, -7.896], [9.237, 3.557, -7.896], [1.541, 0.888, -7.889], [7.682, 6.216, -7.874], [4.612, 0.9, -7.875], [4.618, 6.216, -7.866], [3.08, 3.554, -7.866], [10.76, 6.224, -7.747], [7.699, 2.662, -7.295], [4.622, 2.672, -7.262], [6.152, 5.322, -7.261], [10.766, 2.666, -7.263], [13.844, 7.996, -7.263], [7.694, 7.994, -7.257], [6.154, 0.026, -7.233], [9.21, 5.319, -7.232], [3.087, 5.325, -7.227], [0.0, 0.003, -5.357], [1.538, 2.665, -5.358], [3.085, 5.325, -5.335], [3.077, 0.001, -5.356], [4.619, 2.667, -5.356], [6.154, 5.328, -5.356], [6.155, 0.014, -5.337], [7.695, 2.664, -5.367], [9.22, 5.323, -5.337], [7.695, 0.894, -4.724], [9.229, 3.548, -4.724], [10.767, 6.218, -4.724], [1.538, 0.889, -4.728], [3.078, 3.548, -4.722], [4.619, 6.22, -4.722], [4.612, 0.892, -4.721], [6.158, 3.551, -4.73], [7.688, 6.219, -4.721], [7.692, 0.888, -2.831], [9.23, 3.553, -2.831], [10.768, 6.217, -2.831], [1.538, 0.888, -2.831], [3.077, 3.553, -2.831], [4.615, 6.217, -2.831], [4.615, 0.888, -2.831], [6.153, 3.553, -2.831], [7.692, 6.217, -2.831], [6.153, 1.776, -2.204], [7.692, 4.441, -2.204], [9.23, 7.105, -2.204], [9.23, 1.776, -2.204], [10.768, 4.441, -2.204], [12.307, 7.105, -2.204], [3.077, 1.776, -2.204], [4.615, 4.441, -2.204], [6.153, 7.105, -2.204], [6.153, 1.776, -0.317], [7.692, 4.441, -0.317], [9.23, 7.105, -0.317], [9.23, 1.776, -0.317], [10.768, 4.441, -0.317], [12.307, 7.105, -0.317], [3.077, 1.776, -0.317], [4.615, 4.441, -0.317], [6.153, 7.105, -0.317], [0.0, 0.0, 0.307], [1.538, 2.664, 0.307], [3.077, 5.329, 0.307], [3.077, 0.0, 0.307], [4.615, 2.664, 0.307], [6.153, 5.329, 0.307], [6.153, 0.0, 0.307], [7.692, 2.664, 0.307], [9.23, 5.329, 0.307], [0.0, 0.0, 2.2], [1.538, 2.664, 2.2], [3.077, 5.329, 2.2], [3.077, 0.0, 2.2], [4.615, 2.664, 2.2], [6.153, 5.329, 2.2], [6.153, 0.0, 2.2], [7.692, 2.664, 2.2], [9.23, 5.329, 2.2], [6.153, 1.776, 2.831], [7.692, 4.441, 2.831], [9.23, 7.105, 2.831], [9.23, 1.776, 2.831], [10.768, 4.441, 2.831], [12.307, 7.105, 2.831], [3.077, 1.776, 2.831], [4.615, 4.441, 2.831], [6.153, 7.105, 2.831], [6.154, 1.774, 4.725], [7.69, 4.44, 4.716], [9.229, 7.105, 4.719], [9.23, 1.768, 4.722], [10.769, 4.44, 4.716], [12.31, 7.103, 4.722], [3.076, 1.774, 4.724], [4.615, 4.44, 4.724], [6.15, 7.104, 4.721], [7.692, 0.881, 5.358], [9.23, 3.547, 5.33], [10.771, 6.218, 5.342], [1.538, 0.881, 5.358], [3.073, 3.554, 5.344], [4.615, 6.217, 5.362], [4.615, 0.884, 5.348], [6.157, 3.554, 5.346], [7.687, 6.218, 5.344], [9.228, 3.534, 7.207], [10.775, 6.224, 7.226], [7.682, 6.224, 7.229], [3.075, 3.55, 7.231], [4.614, 0.889, 7.238], [6.155, 3.55, 7.236], [1.539, 0.874, 7.254], [7.69, 0.876, 7.254], [4.616, 6.221, 7.258], [9.228, 5.322, 7.791], [4.614, 2.668, 7.822], [1.531, 2.652, 7.841], [7.698, 2.652, 7.846], [12.306, 5.333, 7.867], [6.144, -0.005, 7.876], [6.154, 5.332, 7.874], [7.7, 7.989, 7.881], [9.23, -0.002, 7.906], [9.232, 5.331, 9.644], [4.614, 2.69, 9.722], [10.735, 2.669, 9.731], [7.725, 2.667, 9.742], [3.067, 5.266, 9.765], [6.163, 5.264, 9.778], [6.088, 0.014, 9.793], [3.144, 0.018, 9.799], [9.225, 0.038, 9.829], [3.064, 3.522, 10.344], [6.167, 3.518, 10.349], [9.233, 3.57, 10.384], [10.722, 6.185, 10.413], [7.736, 6.185, 10.423], [4.617, 0.982, 10.44], [7.645, 0.866, 10.463], [1.581, 0.872, 10.466], [4.614, 6.211, 10.495], [6.285, 6.914, 12.13], [12.166, 6.851, 12.138], [6.39, 2.07, 12.18], [2.773, 2.13, 12.2], [9.175, 4.978, 12.342], [4.545, 0.239, 14.004], [9.174, 0.623, 14.094], [6.791, 4.494, 14.171], [11.544, 4.503, 14.196], [11.492, 7.148, 15.922], [9.169, 3.15, 15.882], [6.845, 7.136, 15.928], [4.56, 3.12, 15.876], [4.552, 5.784, 17.586], [2.252, 1.815, 17.556], [9.169, 5.816, 17.574], [6.857, 1.818, 17.552], [4.564, 0.471, 19.289], [6.911, 4.45, 19.308], [9.165, 0.509, 19.301], [11.433, 4.457, 19.311], [11.476, 7.144, 20.997], [9.174, 3.132, 21.046], [6.865, 7.146, 20.987], [4.553, 3.135, 20.984], [2.366, 1.739, 22.746], [4.583, 5.787, 22.681], [6.761, 1.766, 22.744], [9.157, 5.917, 22.744]]}, "structure_relaxed_in_r2scan": {"lattice_angstrom": [[9.23, 0.0, 0.0], [4.615, 7.993, 0.0], [6.114, 3.164, 39.066]], "species": ["Sb", "Sb", "Sb", "Sb", "Y", "Y", "Y", "Y", "Si", "Si", "Si", "Si", "Si", "Si", "Si", "Si", "Si", "Si", "C", "C", "C", "C", "C", "C", "C", "C", "C", "Si", "Si", "Si", "Si", "Si", "Si", "Si", "Si", "Si", "C", "C", "C", "C", "C", "C", "C", "C", "C", "Si", "Si", "Si", "Si", "Si", "Si", "Si", "Si", "Si", "C", "C", "C", "C", "C", "C", "C", "C", "C", "Si", "Si", "Si", "Si", "Si", "Si", "Si", "Si", "Si", "C", "C", "C", "C", "C", "C", "C", "C", "C", "Si", "Si", "Si", "Si", "Si", "Si", "Si", "Si", "Si", "C", "C", "C", "C", "C", "C", "C", "C", "C", "Si", "Si", "Si", "Si", "Si", "Si", "Si", "Si", "Si", "C", "C", "C", "C", "C", "C", "C", "C", "C", "Si", "Si", "Si", "Si", "Si", "Si", "Si", "Si", "Si", "C", "C", "C", "C", "C", "C", "C", "C", "C", "Si", "Si", "Si", "Si", "Si", "Si", "Si", "Si", "Si", "C", "C", "C", "C", "C", "C", "C", "C", "C", "Si", "Si", "Si", "Si", "Si", "Si", "Si", "Si", "Si", "C", "C", "C", "C", "C", "C", "C", "C", "C", "Y", "Y", "Y", "Y", "Y", "Sb", "Sb", "Sb", "Sb", "Y", "Y", "Y", "Y", "Sb", "Sb", "Sb", "Sb", "Y", "Y", "Y", "Y", "Sb", "Sb", "Sb", "Sb", "Y", "Y", "Y", "Y"], "cartesian_positions_angstrom": [[5.391, 1.291, -14.657], [7.718, 5.335, -14.658], [0.791, 1.313, -14.667], [3.093, 5.303, -14.405], [5.745, 3.779, -12.846], [7.654, 7.986, -12.989], [9.52, 3.672, -12.754], [7.72, 0.586, -12.743], [11.146, 5.999, -12.168], [7.666, 4.432, -10.482], [6.143, 1.804, -10.481], [9.269, 1.754, -10.465], [6.14, 7.129, -10.523], [3.05, 1.772, -10.525], [4.581, 4.457, -10.429], [12.304, 7.02, -10.237], [10.84, 4.488, -10.236], [9.264, 7.092, -10.278], [7.69, 0.863, -9.856], [9.253, 3.566, -9.856], [6.156, 3.553, -9.772], [7.694, 6.205, -9.803], [4.626, 0.895, -9.795], [1.536, 0.888, -9.749], [4.636, 6.212, -9.732], [3.089, 3.535, -9.731], [10.755, 6.226, -9.585], [6.155, 3.552, -7.901], [7.7, 0.876, -7.898], [9.246, 3.55, -7.898], [1.54, 0.887, -7.89], [7.694, 6.215, -7.89], [4.617, 0.889, -7.887], [4.629, 6.214, -7.858], [3.085, 3.54, -7.857], [10.769, 6.216, -7.741], [7.704, 2.657, -7.297], [4.626, 2.659, -7.252], [6.165, 5.322, -7.254], [10.768, 2.662, -7.247], [13.846, 7.994, -7.249], [7.697, 7.989, -7.259], [6.159, 0.016, -7.232], [9.218, 5.314, -7.233], [3.092, 5.318, -7.216], [0.001, 0.001, -5.355], [1.537, 2.662, -5.354], [3.088, 5.322, -5.334], [3.079, -0.002, -5.358], [4.62, 2.66, -5.354], [6.16, 5.327, -5.355], [6.157, 0.012, -5.34], [7.699, 2.66, -5.37], [9.221, 5.32, -5.34], [7.696, 0.891, -4.722], [9.229, 3.547, -4.722], [10.768, 6.217, -4.724], [1.541, 0.886, -4.724], [3.08, 3.546, -4.719], [4.622, 6.218, -4.719], [4.615, 0.887, -4.72], [6.161, 3.549, -4.732], [7.692, 6.218, -4.72], [7.692, 0.888, -2.831], [9.23, 3.553, -2.831], [10.768, 6.217, -2.831], [1.538, 0.888, -2.831], [3.077, 3.553, -2.831], [4.615, 6.217, -2.831], [4.615, 0.888, -2.831], [6.153, 3.553, -2.831], [7.692, 6.217, -2.831], [6.153, 1.776, -2.204], [7.692, 4.441, -2.204], [9.23, 7.105, -2.204], [9.23, 1.776, -2.204], [10.768, 4.441, -2.204], [12.307, 7.105, -2.204], [3.077, 1.776, -2.204], [4.615, 4.441, -2.204], [6.153, 7.105, -2.204], [6.153, 1.776, -0.317], [7.692, 4.441, -0.317], [9.23, 7.105, -0.317], [9.23, 1.776, -0.317], [10.768, 4.441, -0.317], [12.307, 7.105, -0.317], [3.077, 1.776, -0.317], [4.615, 4.441, -0.317], [6.153, 7.105, -0.317], [0.0, 0.0, 0.307], [1.538, 2.664, 0.307], [3.077, 5.329, 0.307], [3.077, 0.0, 0.307], [4.615, 2.664, 0.307], [6.153, 5.329, 0.307], [6.153, 0.0, 0.307], [7.692, 2.664, 0.307], [9.23, 5.329, 0.307], [0.0, 0.0, 2.2], [1.538, 2.664, 2.2], [3.077, 5.329, 2.2], [3.077, 0.0, 2.2], [4.615, 2.664, 2.2], [6.153, 5.329, 2.2], [6.153, 0.0, 2.2], [7.692, 2.664, 2.2], [9.23, 5.329, 2.2], [6.153, 1.776, 2.831], [7.692, 4.441, 2.831], [9.23, 7.105, 2.831], [9.23, 1.776, 2.831], [10.768, 4.441, 2.831], [12.307, 7.105, 2.831], [3.077, 1.776, 2.831], [4.615, 4.441, 2.831], [6.153, 7.105, 2.831], [6.153, 1.776, 4.725], [7.69, 4.441, 4.718], [9.228, 7.107, 4.72], [9.228, 1.771, 4.722], [10.767, 4.442, 4.718], [12.307, 7.105, 4.722], [3.074, 1.776, 4.724], [4.614, 4.442, 4.725], [6.15, 7.105, 4.722], [7.69, 0.882, 5.353], [9.228, 3.548, 5.332], [10.769, 6.219, 5.341], [1.536, 0.883, 5.354], [3.07, 3.556, 5.343], [4.613, 6.219, 5.357], [4.613, 0.886, 5.342], [6.156, 3.556, 5.344], [7.686, 6.219, 5.342], [9.226, 3.535, 7.213], [10.772, 6.226, 7.229], [7.679, 6.226, 7.23], [3.072, 3.553, 7.235], [4.611, 0.893, 7.233], [6.151, 3.552, 7.237], [1.537, 0.879, 7.252], [7.686, 0.88, 7.252], [4.612, 6.223, 7.259], [9.225, 5.324, 7.795], [4.611, 2.67, 7.818], [1.53, 2.653, 7.845], [7.693, 2.652, 7.846], [12.302, 5.337, 7.869], [6.138, -0.0, 7.871], [6.15, 5.336, 7.872], [7.698, 7.994, 7.873], [9.226, 0.002, 7.9], [9.225, 5.325, 9.645], [4.609, 2.692, 9.716], [10.729, 2.683, 9.74], [7.72, 2.681, 9.745], [3.058, 5.266, 9.772], [6.16, 5.266, 9.777], [6.086, 0.02, 9.786], [3.134, 0.023, 9.79], [9.223, 0.04, 9.818], [3.065, 3.529, 10.344], [6.156, 3.527, 10.345], [9.226, 3.574, 10.384], [10.714, 6.194, 10.414], [7.733, 6.196, 10.419], [4.611, 0.978, 10.437], [7.648, 0.867, 10.463], [1.569, 0.871, 10.464], [4.609, 6.216, 10.483], [6.27, 6.889, 12.123], [12.173, 6.862, 12.124], [6.395, 2.078, 12.173], [2.777, 2.113, 12.19], [9.2, 5.038, 12.332], [4.566, 0.232, 14.017], [9.192, 0.614, 14.134], [6.831, 4.493, 14.204], [11.546, 4.497, 14.217], [11.503, 7.159, 15.935], [9.19, 3.153, 15.911], [6.885, 7.149, 15.934], [4.583, 3.131, 15.902], [4.57, 5.798, 17.617], [2.275, 1.819, 17.601], [9.19, 5.825, 17.631], [6.876, 1.818, 17.604], [4.579, 0.489, 19.341], [6.902, 4.482, 19.335], [9.196, 0.497, 19.336], [11.492, 4.478, 19.338], [11.48, 7.162, 21.06], [9.195, 3.141, 21.051], [6.894, 7.146, 21.049], [4.584, 3.145, 21.042], [2.308, 1.801, 22.75], [4.571, 5.808, 22.69], [6.878, 1.816, 22.772], [9.187, 5.828, 22.766]]}}], "notes_on_the_results": {"notes": ["the search could add or remove atoms at the chemical potentials given, as if from a reservoir, and the interface energy includes what that gained; had the two crystals been their only source, with pure elements left over, the same cells would give 2.53 J/m², or less if those elements reacted in turn"]}, "run_times": ["structure search with the learned potential PET-MAD (200 atoms): 1,030 s on 16 vCPUs (AMD EPYC).", "r²SCAN relaxation in our DFT code (200 atoms): 259 s on 16 vCPUs (AMD EPYC).", "r²SCAN single point in our DFT code (200 atoms): 643 s on 16 vCPUs (AMD EPYC)."]}